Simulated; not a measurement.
{"formula": "Sr2CaF6", "space_group": "Immm", "property": "phonon spectrum", "method": {"name": "harmonic phonons by finite displacements in r²SCAN", "program": "The DFT code for the forces and phonopy 4.13 for the interpolation, with our own scripts for the force constants and sums", "known_error": "In our tests of r²SCAN on insulators without moments, the highest optical frequency at Γ, without any longitudinal shift, was typically 1.3% from the measured one (91 crystals) and the entropy at 298 K 1.2% (62), with nine in ten within about 6 and 4%, but one soft polar mode was 30% too low."}, "notes": ["The force constants are from frozen waves at 10 distinct wavevectors, on a superlattice that is at least 11 Å across.", "The LO–TO splitting is from Born charges and ε∞ found by perturbation theory with r²SCAN.", "The optical frequencies at Γ are without the shift of the longitudinal modes.", "The sums over the modes are given whether or not the crystal survives to each temperature, and leave out anharmonicity and thermal expansion.", "An instability between the calculated wavevectors could be missed, as could a weak one to a uniform strain.", "The Debye temperature is that of a Debye spectrum with the same mean frequency, and can lie far from the usual one, which rests on the sound waves.", "The dispersion's lines are in the reciprocal axes of the conventional cell, and run from Γ up to the wave that doubles the primitive cell. A point with * is interpolated, which is least sure for the lowest branches, and can make a real mode imaginary. At ζ = 0 the longitudinal modes have their shift for that direction.", "Wavevectors q are in the reciprocal axes of the conventional cell.", "The remaining notes are on the crystal's structure and ground state.", "The gap of a halide in r²SCAN is typically 25 to 35% too narrow, by our tests."], "values": {"has_imaginary_modes": false, "highest_frequency_cm-1": 421, "optical_frequencies_at_gamma_cm-1": [117, 146, 154, 160, 175, 194, 201, 208, 216, 217, 220, 222, 244, 245, 247, 286, 288, 297, 301, 302, 303, 318, 351, 352], "highest_longitudinal_frequency_at_gamma_cm-1": 421, "frequencies_at_zone_boundary_cm-1": {"q = (0, 0, 1)": [76, 80, 84, 93, 131, 134, 151, 154, 176, 178, 188, 218, 218, 223, 258, 262, 268, 279, 280, 286, 301, 302, 305, 311, 367, 370, 404], "q = (0, 1/2, 1/2)": [77, 92, 93, 104, 111, 122, 154, 185, 208, 210, 214, 227, 229, 239, 256, 261, 265, 268, 269, 295, 295, 296, 301, 312, 322, 378, 391], "q = (1/2, 1/2, 0)": [103, 103, 121, 148, 148, 152, 181, 184, 193, 204, 218, 219, 229, 233, 247, 254, 258, 260, 275, 276, 277, 305, 317, 323, 324, 344, 354], "q = (1/2, 0, 1/2)": [108, 117, 128, 128, 137, 149, 168, 175, 187, 190, 201, 204, 221, 222, 226, 236, 236, 261, 274, 283, 306, 307, 312, 316, 357, 369, 371]}, "dispersion_cm-1": {"(ζ, 0, 0)": {"ζ = 0": [0, 0, 0, 117, 146, 154, 160, 175, 194, 201, 208, 216, 220, 222, 244, 245, 247, 280, 286, 297, 301, 302, 303, 318, 351, 352, 412], "ζ = 1/2*": [105, 116, 127, 129, 139, 149, 172, 179, 184, 189, 192, 198, 215, 225, 234, 236, 248, 254, 269, 291, 306, 306, 309, 315, 355, 368, 374], "ζ = 1": [76, 80, 84, 93, 131, 134, 151, 154, 176, 178, 188, 218, 218, 223, 258, 262, 268, 279, 280, 286, 301, 302, 305, 311, 367, 370, 404]}, "(0, ζ, 0)": {"ζ = 0": [0, 0, 0, 117, 146, 154, 160, 175, 194, 201, 208, 217, 219, 220, 231, 244, 245, 286, 288, 297, 301, 302, 303, 318, 351, 352, 417], "ζ = 1/2*": [75, 82, 94, 109, 110, 122, 158, 200, 203, 205, 213, 218, 227, 248, 254, 257, 263, 267, 283, 284, 284, 299, 304, 308, 349, 353, 399], "ζ = 1": [76, 80, 84, 93, 131, 134, 151, 154, 176, 178, 188, 218, 218, 223, 258, 262, 268, 279, 280, 286, 301, 302, 305, 311, 367, 370, 404]}, "(0, 0, ζ)": {"ζ = 0": [0, 0, 0, 117, 146, 154, 160, 175, 194, 201, 216, 217, 220, 220, 222, 244, 247, 286, 288, 297, 301, 302, 303, 315, 350, 352, 421], "ζ = 1/2*": [41, 46, 76, 107, 127, 149, 157, 158, 185, 197, 204, 208, 220, 223, 245, 255, 258, 271, 295, 296, 299, 300, 303, 313, 354, 364, 414], "ζ = 1": [76, 80, 84, 93, 131, 134, 151, 154, 176, 178, 188, 218, 218, 223, 258, 262, 268, 279, 280, 286, 301, 302, 305, 311, 367, 370, 404]}}, "density_of_states": {"bin_width_cm-1": 25, "percent_of_modes": [0, 1, 2, 4, 7, 7, 6, 9, 13, 10, 9, 10, 11, 2, 6, 2, 1]}, "mean_frequency_cm-1": 229, "mean_frequency_by_element_cm-1": {"Sr": 154, "Ca": 212, "F": 257}, "debye_temperature_of_the_mean_frequency_K": 439, "widest_gap_cm-1": 0, "zero_point_energy_meV_per_atom": 42.5, "vibrational_free_energy_meV_per_atom": {"50 K": 42, "100 K": 40, "200 K": 28, "298 K": 6, "600 K": -103, "1000 K": -307}, "vibrational_entropy_J_per_K_mol_atoms": {"50 K": 1.4, "100 K": 6.3, "200 K": 17.4, "298 K": 25.8, "600 K": 42.3, "1000 K": 54.8}, "isochoric_heat_capacity_J_per_K_mol_atoms": {"50 K": 3.5, "100 K": 11.5, "200 K": 19.7, "298 K": 22.3, "600 K": 24.3, "1000 K": 24.7}, "isochoric_specific_heat_at_298_K_J_per_g_K": 0.611, "mean_on_site_force_constant_N_per_m": {"Sr": 145, "Ca": 118, "F": 79}, "rms_displacement_along_one_axis_at_298_K_Å": {"Sr": 0.081, "Ca": 0.085, "F": 0.1}, "rms_displacement_along_one_axis_at_0_K_Å": {"Sr": 0.039, "Ca": 0.048, "F": 0.062}, "rms_displacement_by_axis_at_298_K_Å": {"Sr": {"a": 0.08, "b": 0.08, "c": 0.081}, "Ca": {"a": 0.089, "b": 0.085, "c": 0.082}, "F": {"a": 0.101, "b": 0.099, "c": 0.099}}}, "structure": {"cell": {"a": 4.017, "b": 5.687, "c": 12.008}, "sites": [["Sr", "4i", 0, 0, 0.335], ["Ca", "2a", 0, 0, 0], ["F", "4h", 0, 0.2637, 0.5], ["F", "8l", 0, 0.243, 0.161]], "relaxed_in": "r²SCAN", "starting_structure": "a calculated one, made by putting other elements into a structure from the Materials Project or the Crystallography Open Database and relaxing it with the learned potential PET-OMat"}, "ground_state": {"method": "r²SCAN", "program": "dft", "energy_above_hull_meV_per_atom": 12, "magnetic_order": "none"}, "notes_on_the_results": {"notes": ["The zone's boundary is listed only where a wave doubles the cell. The softest mode there has 68% of its kinetic energy on Sr and 32% on F, and moves the atoms mostly along b.", "The spectrum has no gap wider than 6 cm⁻¹."]}, "run_times": {"this_property": ["r²SCAN single point, 52 runs: from 8 s (9 atoms, 72 k-points) to 31 s (27 atoms, 24 k-points) on 4 vCPUs (AMD EPYC), summing to 15 min.", "r²SCAN single point, 27 runs (54 atoms, 12 k-points): 12 to 20 s each on 16 vCPUs, summing to 7.3 min.", "r²SCAN DFPT permittivity and Born charges with their ground state (9 atoms, 64 k-points, further k-points of its own for the field's response): 19 s on 4 vCPUs (AMD EPYC).", "phonopy, phonon spectrum and thermal properties from given force constants (9 atoms): 3 s on 4 vCPUs (AMD EPYC).", "phonopy, phonon density of states from given force constants (9 atoms): 3 s on 4 vCPUs (AMD EPYC).", "phonopy, phonon dispersion from given force constants (9 atoms): 2 s on 4 vCPUs (AMD EPYC).", "Together these used 3.0 vCPU-hours."]}}